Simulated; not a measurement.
{"title": "Ligand's decomposition on a metal, on bare Pt(111): first NMe₂ is adsorbed alone; and in this step it breaks at its N–C bond", "sort": "ligand's decomposition on a metal", "process": "Steps of this sort occur in chemical vapour and atomic layer deposition. These molecules and this surface are one of many combinations that were calculated for comparison, and need not be a working process.", "equation": "NMe₂* → NMe* + CH₃*", "notation": "A star marks what is bound to the surface.", "surface": "bare Pt(111), carrying the product of HNMe₂ → NMe₂* + H", "molecules": ["HNMe₂, dimethylamine"], "series": [{"series": "on several surfaces: first NMe₂ is adsorbed alone; and in this step it breaks at its N–C bond", "what_changes": "the surface", "here": "bare Pt(111)"}], "method": {"slab": "The slab was cut from the bulk crystal, with 4 atomic layers. The lowest 2 are held at the bulk's places. The cell has r²SCAN+rVV10's own lattice constants. For this record DFT relaxed all but the 32 held atoms of the slab's 73 (Pt₆₄C₂H₆N), in a periodic cell of 11.10 by 11.10 Å at 120° (1.07 nm²) that is 22.5 Å high.", "dft": "Plane-wave PAW DFT in our DFT code, with a cutoff of 570 eV (around which the plane waves fade out), a 3×3 mesh of k-points centred on Γ, Gaussian smearing of 0.2 eV and a dipole correction. Structures were converged on r²SCAN+rVV10's own forces, to 0.03 eV/Å unless a doubt says otherwise, by our optimiser, in which a learned potential only chooses the next point. Each energy is then a single point with a search for lower electronic states, magnetic ones included. The values in rev-vdW-DF2 and RPBE are such single points on r²SCAN+rVV10's structures, and not those methods' own minima or saddles. RPBE has no dispersion term, so can put a state that dispersion binds, as it does a large adsorbed molecule, far too high.", "search": "Paths were searched with the potential PET-MAD (PET-MAD-S 1.6, learned from r²SCAN without spin), with D3(BJ) added. From 6 choices of reacting atoms it relaxed 224 poses with the bonds half made, tried to climb from 38 of them to saddles, and drove the bonds from 20 other starts, and found 32 paths, repeats included. The choices were of these sorts: with the ligand's C brought to a Pt atom bonded to one N and nine Pt; with the ligand's C brought to a Pt atom bonded to nine Pt. A second learned potential made 163 further searches for saddles. The path that is given began as the second potential's proposal. 6 of the lowest paths were then tried in DFT. The record gives one that runs downhill from the gas if there is one, and otherwise the lowest, preferring those without side reactions. Each saddle has a negative curvature in DFT, and was followed down on both sides. A lower path, or another reaction altogether, may exist.", "zero_point_terms": "They are harmonic, from the vibrations of 11 atoms at and around the reacting bonds, with all the others held. Each is for r²SCAN+rVV10's own states, and needn't suit a method whose value is between others."}, "known_errors": ["This sort of step hasn't been checked against measurements. Where 17 of our saddles' energies from the gas were set against experiments, mostly for small molecules on silicon and metals, r²SCAN+rVV10 was off by 0.38 eV on average (70% of their mean size), and too low in 16. On the same structures the error was 0.30 eV (55%) in rev-vdW-DF2, 0.28 eV (51%) in RPBE.", "In 97 random steps of this kind, searched with one potential, a second search with twice the tries found a path more than 0.1 eV lower, or one with no barrier, in 16, where barriers averaged 0.9 eV. Three slower ones hadn't ended, and neither search can find a mechanism that wasn't among its routes.", "On our structures, mostly of non-metals, VASP's single points repeated 133 of r²SCAN+rVV10's barriers to 0.008 eV on average (1% of their mean size), and 159 reaction energies to 0.012 eV (1%). A finer k-mesh moved such values by under 0.01 eV on average (under 1%), and by 0.17 eV at most.", "Energies are electronic ones, extrapolated to no smearing, with no zero-point, thermal or entropy terms and no spin–orbit coupling. They hold for this slab and coverage, and the slab's size wasn't varied for this case."], "doubts": ["Some of these results are doubtful; see the notes after them."], "reacting_bonds": {"site_and_mechanism": "with the ligand's C brought to a Pt atom bonded to nine Pt", "bonds_to_break": ["N66–C65"], "pairs_that_the_search_drew_together": ["C65–Pt61"], "bonds_free_to_break_or_stay": ["N66–Pt60"]}, "outcome": "One saddle was found on the path.", "values": [{"quantity": "barrier", "definition": "The energy of the saddle less that of the surface before the step.", "eV": {"r²SCAN+rVV10": 1.79, "rev-vdW-DF2": 1.72, "RPBE": 1.77}, "agreement": "The slab's 2 methods with dispersion span 0.07 eV, or 4% of r²SCAN+rVV10's value.", "zero_point_term_to_add_eV": {"r²SCAN+rVV10": -0.11}}, {"quantity": "reverse barrier", "definition": "The energy of the saddle less that of the path's end.", "eV": {"r²SCAN+rVV10": 1.94, "rev-vdW-DF2": 1.76, "RPBE": 1.79}, "agreement": "The slab's 2 methods with dispersion span 0.18 eV, or 9% of r²SCAN+rVV10's value.", "zero_point_term_to_add_eV": {"r²SCAN+rVV10": -0.08}}, {"quantity": "reaction energy", "definition": "The energy of the path's end less that of the surface before the step. It's negative where the step releases energy. The product is the minimum in which this path ends, and may not be the lowest.", "eV": {"r²SCAN+rVV10": -0.15, "rev-vdW-DF2": -0.03, "RPBE": -0.02}, "agreement": "The slab's 2 methods with dispersion agree on the sign, and span 0.12 eV, or 80% of r²SCAN+rVV10's value.", "zero_point_term_to_add_eV": {"r²SCAN+rVV10": -0.03}}, {"quantity": "reaction energy to the lowest product found", "definition": "The same equation's energy, to the lowest product of a separate search over sites and conformers, which a learned potential proposed and DFT relaxed. No path to that product was calculated. This case's series take this value. Its route or site, before it relaxed: with the ligand's C brought to a Pt atom bonded to nine Pt. In it C65 is bonded to H69, H68, H70 and Pt57; N66 is bonded to C67, Pt64, Pt60 and Pt59.", "eV": {"r²SCAN+rVV10": -0.55, "rev-vdW-DF2": -0.44, "RPBE": -0.5}, "agreement": "The slab's 2 methods with dispersion agree on the sign, and span 0.11 eV, or 20% of r²SCAN+rVV10's value. RPBE, without dispersion, has the same sign as r²SCAN+rVV10."}], "rate_constants": {"about": "log₁₀ of rates in s⁻¹ over one saddle at one site, by harmonic transition-state theory. Each takes its method's energies, and r²SCAN+rVV10's quantum vibrations of the atoms that the zero-point terms cover, with those under 50 cm⁻¹ raised to that. The spread is that of the methods with dispersion. It isn't the whole error, since tunnelling, other paths, anharmonic motion and the other atoms' entropy are left out. None is given where a barrier is too low for the theory, or from a molecule that the method binds by under 3kT. They haven't been checked against measurements, and aren't rates of growth or etching.", "tables": [{"of": "From the surface before the step over the saddle.", "rates": [{"celsius": 100, "log10_per_second": {"r²SCAN+rVV10": -9.7, "rev-vdW-DF2": -8.8, "RPBE": -9.4}, "spread_in_decades": 0.9}, {"celsius": 200, "log10_per_second": {"r²SCAN+rVV10": -4.8, "rev-vdW-DF2": -4.1, "RPBE": -4.6}, "spread_in_decades": 0.7}, {"celsius": 300, "log10_per_second": {"r²SCAN+rVV10": -1.6, "rev-vdW-DF2": -1.0, "RPBE": -1.4}, "spread_in_decades": 0.6}, {"celsius": 400, "log10_per_second": {"r²SCAN+rVV10": 0.7, "rev-vdW-DF2": 1.2, "RPBE": 0.9}, "spread_in_decades": 0.5}]}, {"of": "Backwards from the path's end over the saddle.", "rates": [{"celsius": 100, "log10_per_second": {"r²SCAN+rVV10": -12.4, "rev-vdW-DF2": -9.9, "RPBE": -10.4}, "spread_in_decades": 2.5}, {"celsius": 200, "log10_per_second": {"r²SCAN+rVV10": -7.0, "rev-vdW-DF2": -5.1, "RPBE": -5.4}, "spread_in_decades": 1.9}, {"celsius": 300, "log10_per_second": {"r²SCAN+rVV10": -3.5, "rev-vdW-DF2": -1.9, "RPBE": -2.2}, "spread_in_decades": 1.6}, {"celsius": 400, "log10_per_second": {"r²SCAN+rVV10": -1.0, "rev-vdW-DF2": 0.4, "RPBE": 0.1}, "spread_in_decades": 1.4}]}]}, "states": {"about": "All of these are r²SCAN+rVV10's, unless a key names another method. An atom's number is its place in the cell, and a bonded neighbour is any atom within about 1.3 times the sum of the covalent radii, which at a saddle can be a mere contact. Energies count from the surface before the step, with any arriving gas far away. An imaginary wavenumber is from DFT's curvature along a direction that the optimiser's model gave, so its size is a lower limit. A d band's centre is taken from 10 eV below the Fermi level to 5 eV above. The dipole is the whole cell's, and is positive where its positive end is on top.", "in_order": [{"state": "the surface before the step", "is": "a minimum", "energy_eV": 0.0, "lengths_Å": {"N66–C65": 1.47, "C65–Pt61": 2.98, "N66–Pt60": 2.1}, "bonded_neighbours_Å": {"Pt60": "N66 2.10, 9 Pt at 2.77 to 2.95", "Pt61": "9 Pt at 2.70 to 2.92", "C65": "H69 1.09, H68 1.09, H70 1.10, N66 1.47", "N66": "C65 1.47, C67 1.47, Pt57 2.10, Pt60 2.10"}, "bader_charges_e": {"Pt60": 0.14, "Pt61": -0.06, "C65": 0.34, "N66": -0.92}, "work_function_eV": 4.79, "d_band_centres_from_the_fermi_level_eV": {"Pt60": -2.77, "Pt61": -2.66}, "dipole_e_Å": 0.6}, {"state": "the path's start", "is": "a minimum", "energy_eV": 0.0, "lengths_Å": {"N66–C65": 1.47, "C65–Pt61": 2.98, "N66–Pt60": 2.1}}, {"state": "the saddle", "is": "a saddle", "energy_eV": 1.79, "lengths_Å": {"N66–C65": 2.05, "C65–Pt61": 2.27, "N66–Pt60": 2.01}, "imaginary_wavenumber_per_cm": 634, "bonded_neighbours_Å": {"Pt60": "N66 2.01, 9 Pt at 2.74 to 2.94", "Pt61": "C65 2.27, 9 Pt at 2.72 to 2.94", "C65": "H69 1.08, H70 1.08, H68 1.11, Pt61 2.27", "N66": "C67 1.46, Pt57 2.01, Pt60 2.01"}, "bader_charges_e": {"Pt60": 0.16, "Pt61": 0.08, "C65": -0.06, "N66": -0.77}, "work_function_eV": 4.83, "dipole_e_Å": 0.58}, {"state": "the path's end", "is": "a minimum", "energy_eV": -0.15, "lengths_Å": {"N66–C65": 2.9, "C65–Pt61": 2.07, "N66–Pt60": 2.0}, "bonded_neighbours_Å": {"Pt60": "N66 2.00, 9 Pt at 2.70 to 3.06", "Pt61": "N66 2.04, C65 2.07, Pt49 2.71, Pt50 2.71, Pt64 2.84, Pt62 2.84, Pt33 3.01, Pt57 3.06, Pt60 3.06", "C65": "H68 1.09, H70 1.09, H69 1.09, Pt61 2.07", "N66": "C67 1.46, Pt60 2.00, Pt57 2.00, Pt61 2.04"}, "bader_charges_e": {"Pt60": 0.17, "Pt61": 0.3, "C65": -0.07, "N66": -0.86}, "work_function_eV": 4.96, "dipole_e_Å": 0.5, "other_bonds_since_the_reactants": "Pt61–N66 formed"}]}, "structures": {"about": "Positions in Å of the reacting groups and the atoms that hold them, with the vacuum along +z. The slab is periodic in its plane, so two bonded atoms may be printed a cell apart. The minima and saddles are r²SCAN+rVV10's.", "the path's start": "Pt57 5.47 6.36 12.94; Pt60 6.86 3.96 12.94; Pt61 8.38 6.44 12.69; C65 7.27 5.80 15.38; N66 6.23 5.20 14.52; C67 5.23 4.62 15.43; H68 8.07 6.27 14.79; H69 6.82 6.57 16.01; H70 7.72 5.02 16.00", "the saddle": "Pt57 5.46 6.42 12.89; Pt60 6.90 3.93 12.89; Pt61 8.40 6.45 12.85; C65 8.11 6.29 15.10; N66 6.50 5.36 14.24; C67 5.83 4.97 15.48; H68 9.06 6.83 14.89; H69 7.43 6.95 15.61; H70 8.35 5.36 15.61", "the path's end": "Pt57 5.48 6.47 12.85; Pt60 6.95 3.91 12.85; Pt61 8.51 6.52 13.24; C65 9.15 6.89 15.17; N66 6.86 5.56 13.97; C67 6.56 5.39 15.39; H68 10.09 7.43 15.18; H69 8.37 7.48 15.65; H70 9.27 5.92 15.65"}, "notes_on_the_results": {"doubts": ["The search met a form of the surface 0.25 eV below the one that it began from, and energies count from the lower. A state that doesn't share that form may be too high by about as much.", "The program warned of the electronic state or energy of the lowest product (unconfirmed state).", "The program warned of the electronic state or energy of the surface before the step (unconfirmed state).", "The program warned of the electronic state or energy of the path's start (unconfirmed state).", "The program warned of the electronic state or energy of the saddle (unconfirmed state).", "The program warned of the electronic state or energy of the path's end (unconfirmed state)."]}, "run_times": ["search for the lowest product with the learned potential PET-MAD and D3(BJ), 2 runs (73 to 74 atoms): 364 to 389 s each on 16 vCPUs (AMD EPYC, Intel Xeon).", "first guesses at the step's saddles with the learned potential PET-MAD and D3(BJ), 2 runs (73 to 74 atoms): 214 to 375 s each on 16 vCPUs (AMD EPYC).", "relaxations with a learned potential, and not DFT, 2 runs (73 atoms): 11 to 13 s each on one shared H100.", "checks of the proposed structures with the learned potential PET-MAD and D3(BJ), 3 runs (73 to 74 atoms): 23 to 140 s each on 8 vCPUs (AMD EPYC).", "r²SCAN+rVV10 relaxation in our DFT code, with the learned potential PET-MAD choosing the steps, 11 runs (64 to 73 atoms): 132 to 2,394 s each on 16 vCPUs (AMD EPYC, Intel Xeon).", "r²SCAN+rVV10 single point in our DFT code, with a search for lower electronic states, 14 runs (64 to 73 atoms): 1,340 to 3,761 s each on 16 vCPUs (AMD EPYC, AMD EPYC 9755, Intel Xeon, Intel Xeon 6975P-C).", "r²SCAN+rVV10 relaxation of a molecule in our DFT code, with the learned potential PET-MAD choosing the steps (10 atoms): 24 s on 8 vCPUs (AMD EPYC).", "r²SCAN+rVV10 single point of a molecule in our DFT code, with a search for lower electronic states (10 atoms): 22 s on 8 vCPUs (AMD EPYC).", "search for the step's paths with the learned potential PET-MAD and D3(BJ) (73 atoms): 2,078 s on 16 vCPUs (AMD EPYC).", "searches for saddles and their ends with a learned potential, and not DFT, 3 runs (73 atoms): 22 to 85 s each on one shared H100.", "turning groups about their bonds, with no energies: 3 s on 4 vCPUs (AMD EPYC).", "r²SCAN+rVV10 search for saddles and their ends in our DFT code, with the learned potential PET-MAD choosing the steps (73 atoms): 24,353 s on 16 vCPUs (Intel Xeon).", "rev-vdW-DF2 single point in our DFT code, with a search for lower electronic states, 2 runs (73 atoms): 325 to 412 s each on 16 vCPUs (AMD EPYC).", "RPBE single point in our DFT code, with a search for lower electronic states, 2 runs (73 atoms): 474 to 719 s each on 16 vCPUs (AMD EPYC, Intel Xeon).", "rev-vdW-DF2 single points on 2 structures in our DFT code, with a search for lower electronic states (73 atoms): 628 s on 16 vCPUs (AMD EPYC).", "RPBE single points on 2 structures in our DFT code, with a search for lower electronic states (73 atoms): 725 s on 16 vCPUs (AMD EPYC).", "r²SCAN+rVV10 force constants by finite differences in our DFT code, 3 runs (73 atoms): 2,148 to 4,158 s each on 16 vCPUs (AMD EPYC, Intel Xeon)."]}